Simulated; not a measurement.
{"formula": "La3PtGa3", "space_group": "Imm2", "property": "magnetic ground state among collinear orders", "method": {"name": "r²SCAN", "program": "dft", "known_error": "On metals with no moment on V to Ni or in an f shell in our tests, it told rightly whether a magnet has a net moment or is an antiferromagnet in 4 of 7, gave moments to 7 of 18 that have no magnetic order, and made weak magnets' moments several times too large. Its competing phases and elements may have used any of our builds. Put on one zero, their energies agreed within 0.13 meV per atom in nine of ten, but about one magnetic run in fifty ended in another state."}, "notes": ["The moments are spins alone, and a site's is that within a sphere whose radius is about 0.4 of its atom's shortest bond.", "A label such as La1 counts that element's sites, in the structure's order.", "The values with spin–orbit coupling rest on a further run, with no atom moved and the spins started along c. All the others leave it out."], "caution": "Some of these results are doubtful; see the notes after them.", "structure": {"cell": {"a": 4.424, "b": 4.375, "c": 18.854}, "sites": [["La", "2a", 0, 0, 0], ["La", "2a", 0, 0, 0.3672], ["La", "2b", 0, 0.5, 0.1816], ["Pt", "2b", 0, 0.5, 0.6114], ["Ga", "2a", 0, 0, 0.5434], ["Ga", "2a", 0, 0, 0.8217], ["Ga", "2b", 0, 0.5, 0.7448]], "relaxed_in": "r²SCAN", "starting_structure": "a calculated one from the Alexandria database"}, "values": {"magnetic_order": "ferromagnetic", "kind_of_order_is_decided_in_this_method": false, "net_moment_μB_per_formula_unit": 0.43, "magnetisation_T": 0.028, "site_moments_μB": {"La1": 0.06, "La2": 0.09}, "spin_polarisation_at_fermi_level_percent": -4, "with_spin_orbit": {"net_spin_moment_μB_per_formula_unit": 0.49}, "without_it_on_the_same_k_points": {"net_spin_moment_μB_per_formula_unit": 0.51}, "list_of_orders": [{"order": "parallel spins", "energy_meV_per_magnetic_atom": -1.5}, {"order": "no moments", "energy_meV_per_magnetic_atom": 0}]}, "ground_state": {"method": "r²SCAN", "program": "dft", "energy_above_hull_meV_per_atom": 79}, "notes_on_the_results": {"notes": ["By their coarse meshes of k-points, the list's energies can be several meV off.", "The polarisation is averaged over about 0.1 eV, and is negative since it favours the minority spin.", "The magnetic order is undecided, since the lowest states are too close to rank with confidence. One of them has no moments, and the values are for another. DFT often gives a metal weak moments that the real one lacks, so this one's may not be real.", "No state is clearly lower than this one, of those found from seven collinear starts. The list's distances and energies, per magnetic atom, are from rougher runs with fewer k-points, on the structure relaxed from parallel spins. With the two compared states relaxed and with the full k-points, the best other state lies 3.6 meV per magnetic atom higher. One rougher run, whose opposed spins are slight within the atomic spheres, ended level with parallel spins, and isn't counted among the other states. The atoms that count as magnetic here are 2/3 of the La."]}}